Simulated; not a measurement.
{"formula": "C24H24N10O8Zn", "space_group": "P-1", "property": "relaxed structure and formation energy", "method": {"name": "r²SCAN+rVV10", "program": "dft", "known_error": "On molecular and organic crystals with hydrogen in our tests, none with a Hubbard U, it put 14 formation energies 0.1 eV per atom below their measured enthalpies, and made volumes 5% too small, on average. Its competing phases and elements may have used any of our builds. Put on one zero, their energies agreed within 0.13 meV per atom in nine of ten, but about one magnetic run in fifty ended in another state."}, "notes": ["The hull is built from a list of measured and predicted phases of these elements, in the same method. Most of those were relaxed by a learned potential and then loosely by DFT, which in a few left the potential's cell as it was.", "The formation energy leaves out zero-point energy, which matters with so much hydrogen.", "The cohesive energy is relative to free atoms, and not to free molecules.", "An organic compound can lie far above the hull and still keep, since its bonds change only over high barriers.", "The groups are judged by their atoms' distances, and leave out bonds to metals.", "A label such as C1 counts that element's sites, in the structure's order.", "The formation energy is relative to hcp Zn, graphite, O₂ molecules, N₂ molecules and H₂ molecules.", "Our list of phases has no other structure of this formula, so none was compared.", "In a crystal of molecules, the gap in r²SCAN+rVV10 was typically 35 to 45% narrower than by G₀W₀ in our tests."], "structure": {"cell": {"a": 7.723, "b": 8.321, "c": 11.499, "alpha": 83.25, "beta": 71.72, "gamma": 64.91}, "sites": [["Zn", "1a", 0, 0, 0], ["C", "2i", 0.0273, 0.2378, 0.5093], ["C", "2i", 0.0625, 0.427, 0.1842], ["C", "2i", 0.0463, 0.1256, 0.6087], ["C", "2i", 0.1205, 0.4517, 0.8314], ["C", "2i", 0.1265, 0.298, 0.8967], ["C", "2i", 0.171, 0.3037, 0.4573], ["C", "2i", 0.2074, 0.6245, 0.0765], ["C", "2i", 0.2285, 0.4658, 0.1369], ["C", "2i", 0.3034, 0.4783, 0.7772], ["C", "2i", 0.3305, 0.256, 0.5058], ["C", "2i", 0.3354, 0.1441, 0.6063], ["C", "2i", 0.5046, 0.6926, 0.5478], ["O", "2i", 0.1384, 0.0289, 0.1315], ["O", "2i", 0.2653, 0.8914, 0.8582], ["O", "2i", 0.3707, 0.016, 0.2044], ["O", "2i", 0.4501, 0.8568, 0.0439], ["N", "2i", 0.0328, 0.7412, 0.0606], ["N", "2i", 0.1979, 0.0798, 0.6564], ["N", "2i", 0.3156, 0.5791, 0.684], ["N", "2i", 0.3223, 0.9663, 0.1259], ["N", "2i", 0.4955, 0.5962, 0.6436], ["H", "2i", 0.0613, 0.9312, 0.348], ["H", "2i", 0.0729, 0.3037, 0.2304], ["H", "2i", 0.0971, 0.7267, 0.5276], ["H", "2i", 0.1635, 0.3904, 0.3795], ["H", "2i", 0.2401, 0.9517, 0.7804], ["H", "2i", 0.2654, 0.203, 0.9122], ["H", "2i", 0.3317, 0.6628, 0.0399], ["H", "2i", 0.3725, 0.3759, 0.1479], ["H", "2i", 0.3757, 0.9098, 0.8684], ["H", "2i", 0.3821, 0.7447, 0.5065], ["H", "2i", 0.4295, 0.408, 0.8146], ["H", "2i", 0.4565, 0.1036, 0.6475]], "relaxed_in": "r²SCAN+rVV10", "before_relaxation": {"source": "a measured one from the Crystallography Open Database", "space_group": "P-1", "cell": {"a": 7.827, "b": 8.532, "c": 11.741, "alpha": 81.11, "beta": 73.7, "gamma": 66.47}, "sites": [["Zn", "1a", 0, 0, 0], ["C", "2i", 0.0414, 0.241, 0.5106], ["C", "2i", 0.0572, 0.4247, 0.1781], ["C", "2i", 0.0589, 0.1343, 0.6107], ["C", "2i", 0.1208, 0.4526, 0.8303], ["C", "2i", 0.1278, 0.2969, 0.8895], ["C", "2i", 0.1855, 0.3012, 0.4557], ["C", "2i", 0.1975, 0.6244, 0.0761], ["C", "2i", 0.2184, 0.4642, 0.1301], ["C", "2i", 0.2995, 0.4819, 0.7759], ["C", "2i", 0.3435, 0.2517, 0.5022], ["C", "2i", 0.3476, 0.1445, 0.6033], ["C", "2i", 0.4917, 0.7, 0.5533], ["O", "2i", 0.1464, 0.0239, 0.1259], ["O", "2i", 0.2494, 0.8991, 0.868], ["O", "2i", 0.3737, 0.0058, 0.2022], ["O", "2i", 0.4405, 0.8578, 0.0515], ["N", "2i", 0.0268, 0.7442, 0.0665], ["N", "2i", 0.2096, 0.0851, 0.6573], ["N", "2i", 0.3057, 0.5869, 0.6874], ["N", "2i", 0.3224, 0.9606, 0.1266], ["N", "2i", 0.4855, 0.604, 0.6472], ["H", "2i", 0.0413, 0.9061, 0.3518], ["H", "2i", 0.0679, 0.3157, 0.2162], ["H", "2i", 0.0684, 0.727, 0.5203], ["H", "2i", 0.1758, 0.3758, 0.3868], ["H", "2i", 0.241, 0.942, 0.804], ["H", "2i", 0.2486, 0.2155, 0.8993], ["H", "2i", 0.3091, 0.651, 0.0442], ["H", "2i", 0.342, 0.3823, 0.1341], ["H", "2i", 0.342, 0.902, 0.879], ["H", "2i", 0.3854, 0.7418, 0.518], ["H", "2i", 0.4097, 0.4227, 0.8069], ["H", "2i", 0.4555, 0.111, 0.6364]]}}, "values": {"formation_energy_eV_per_atom": -0.129, "energy_above_hull_meV_per_atom": 366, "cohesive_energy_eV_per_atom": 4.81, "band_gap_eV": 2.4, "gap_is_direct": true, "least_direct_gap_eV": 2.4, "density_g_per_cm3": 1.69, "volume_Å3_per_atom": 9.48, "magnetic_order": "none", "covalent_groups_of_non_metals_per_formula_unit": {"C12H10N4": 2, "NO3": 2, "H2O": 2}, "dimensions_of_bonding": 0, "is_polar": false, "nearest_neighbours_Å": {"O–H": 0.97, "C–H": 1.08, "O–N": 1.24, "C–N": 1.29, "C–C": 1.38, "Zn–O": 2.09}, "neighbours": {"Zn": "4 O (2 at 2.09 and 2 at 2.19 Å) and 2 N at 2.12 Å [ZnO₄N₂ octahedron, angles 84 to 96°]", "C1, C2, C6 and C8": "1 H at 1.08 Å and 2 C at 1.38 to 1.40 Å (C–C–C 119°)", "C3, C5, C7, C9, C11 and C12": "1 H at 1.08 to 1.09 Å, 1 N at 1.29 to 1.34 Å and 1 C at 1.39 to 1.45 Å (N–C–C 119 to 123°)", "C4 and C10": "3 C at 1.40 to 1.45 Å", "O1": "1 N at 1.27 Å and 1 Zn at 2.19 Å (N–O–Zn 129°)", "O2": "2 H at 0.97 and 1.00 Å (107° apart) and 1 Zn at 2.09 Å", "O3 and O4": "1 N at 1.24 to 1.25 Å", "N1": "2 C at 1.34 Å (119° apart) and 1 Zn at 2.12 Å", "N2": "2 C at 1.33 and 1.34 Å (118° apart)", "N3 and N5": "1 C at 1.29 Å and 1 N at 1.38 Å (C–N–N 111 to 113°)", "N4": "3 O (1 at 1.24, 1 at 1.25 and 1 at 1.27 Å)", "H1, H2, H3, H4, H6, H7, H8, H10, H11 and H12": "1 C at 1.08 to 1.09 Å", "H5": "1 O at 1.00 Å, facing 1 N at 1.71 Å (O–H···N 172°)", "H9": "1 O at 0.97 Å, facing 1 O at 2.19 Å (O–H···O 151°)"}, "lowest_mixture_of_other_formulas": [{"formula": "NH4CH2O2N", "space_group": "Ibam", "share_of_atoms": 0.575, "formation_energy_eV_per_atom": -0.731, "structure_is_from": "the Materials Project"}, {"formula": "C", "share_of_atoms": 0.284}, {"formula": "C3H6N6", "space_group": "P2_1/c", "share_of_atoms": 0.112, "formation_energy_eV_per_atom": -0.23}, {"formula": "ZnO", "space_group": "P6_3mc", "share_of_atoms": 0.03, "formation_energy_eV_per_atom": -1.665, "structure_is_from": "the Materials Project"}], "energy_above_that_mixture_meV_per_atom": 366}, "measured": ["Measured at 150 K: a = 7.827 Å, b = 8.532 Å, c = 11.741 Å, α = 81.11°, β = 73.70° and γ = 66.47° (Paulin et al., Acta Crystallographica E, 2007; COD 2212378). The relaxed volume is 7.8% smaller. In the measured cell, the relaxed fractional coordinates put every atom but H within 0.16 Å of its measured place, and every H within 0.31 Å. A measured place of H is often rough, above all where it was found with X-rays, which hardly see H and put it too near the atom that it is bonded to."], "notes_on_the_results": {"notes": ["DFT reaches this structure both by itself and after a learned potential has taken the relaxation's first steps. No distortion of lower symmetry was looked for, except any that an order of spins or orbitals brings, so the crystal may be unstable against one.", "Its volume ends 8% smaller than in the measured structure from which it began. The calculation leaves out thermal and zero-point expansion.", "Through its 4 O, Zn shares corners with 2 N. Through its 3 O, N4 shares a corner with 1 Zn. That count leaves out C.", "The strongest bonds, judged by their lengths, form separate ZnC₂₄O₈N₁₀H₂₄ groups, and the shortest contact between those is N–H at 1.71 Å. Between atoms other than H it is O–N at 2.71 Å.", "No moments survive from a start with parallel spins.", "The band gap is direct, at the zone-boundary point k = (0.5, 0, 0). Here k is in the reciprocal axes of the conventional cell."]}, "run_times": {"relaxation_and_ground_state": ["The learned potential PET-MAD, first guess at the structure, which DFT may not use (67 atoms): 59 s on 4 vCPUs (AMD EPYC).", "r²SCAN+rVV10 single point, 2 runs (67 atoms, 18 k-points, spin-polarised): 19 to 25 s each on 16 vCPUs (Intel Xeon).", "r²SCAN+rVV10 relaxation, 5 runs (67 atoms): from 6 s (12 k-points, 2 steps) to 75 s (18 k-points, 19 steps) on 16 vCPUs, summing to 2.9 min.", "r²SCAN+rVV10 single point with band energies, 2 runs (67 atoms, 18 k-points): 10 s (bands at 7 k-points) and 39 s (bands at 96 k-points) on 16 vCPUs (Intel Xeon).", "Together these used 75 vCPU-minutes."]}}